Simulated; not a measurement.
{"formula": "Cu3(TeO3)2F2", "space_group": "C2/m", "property": "orbital make-up of the electronic states", "method": {"name": "r²SCAN+U+rVV10 (U = 3 eV on Cu), with Löwdin's projections of the states", "program": "our DFT code", "known_error": "In our tests on eleven compounds of Cr to Ni, VASP's U, which acts on other orbitals than our DFT code's, gave the d states 1 to 9 points more of the valence edge, in one made the lowest empty state another band's, and moved the d states' centre up by up to 0.4 eV and the anion's p down by up to 0.6 in the five where those were compared, while another choice of orbitals often changes a share by 10 to 60% of itself."}, "notes": ["Our DFT code projects the states on free atoms' orbitals, made orthogonal by Löwdin's method, and our own script averages over energy, so counts and shares are approximate.", "A shell's centre is the mean energy of the middle 80% of its filled states, over all its element's atoms, and its marks are the means around their 10% and 90% points. Its count includes its share of the bonds, so a formally empty shell has one too.", "What a shell has below the lowest energy that is counted, as in the 2s bands of N, O and F, is left out, so its count can be short.", "Energies are from the valence-band top, and states are counted down to −12 eV, or −17 for Te 5s. A shell may have gaps between its marks, so its centre is a mean and needn't be a level. Weight in a distant band can pull a mark far out, and the centre too.", "The U lowers the filled states of the shell that it acts on and raises the empty ones, so these figures depend on its size.", "The shares of the highest filled and the lowest empty state are means over any states that are degenerate with them. Those within 0.3 eV can differ, since a flatter band nearby can outweigh that state.", "The rest of the states lies in shells that aren't named, such as most elements' outer s, or in no orbital, as between the atoms. Most metals' empty p shells aren't projected on, so their neighbours' counts and shares take in part of that weight.", "These states are calculated without spin–orbit coupling, which would split Te 5p.", "The remaining notes are on the crystal's structure and ground state.", "In our tests on ten oxides and oxychlorides of divalent Cu, the gap in r²SCAN with a U missed measured ones by 0.4 eV on average, and was from 1.0 too narrow to 0.4 too wide.", "r²SCAN+U+rVV10 can choose the wrong magnetic order, or give one to a crystal that really has none."], "caution": "The crystal's structure or ground state is in some doubt; see the notes after the results.", "values": {"filled_shells": {"Cu 3d": {"electrons_per_atom": 9.2, "centre_eV": -3.26, "lower_mark_eV": -5.5, "upper_mark_eV": -1.2}, "Te 5s": {"electrons_per_atom": 1.4, "centre_eV": -8.46, "lower_mark_eV": -10.4, "upper_mark_eV": -1.5}, "Te 5p": {"electrons_per_atom": 1.9, "centre_eV": -4.39, "lower_mark_eV": -6.5, "upper_mark_eV": -1.3}, "O 2p": {"electrons_per_atom": 5.1, "centre_eV": -3.13, "lower_mark_eV": -6.5, "upper_mark_eV": -0.8}, "F 2p": {"electrons_per_atom": 5.7, "centre_eV": -2.9, "lower_mark_eV": -4.9, "upper_mark_eV": -1.4}}, "shares_within_0.3_eV_of_the_valence_band_top_percent": {"O 2p": 53, "Cu 3d": 24, "F 2p": 11, "Te 5p": 4, "Te 5s": 4, "the rest": 3}, "shares_within_0.3_eV_of_the_conduction_band_bottom_percent": {"Cu 3d": 57, "O 2p": 22, "Te 5p": 11, "F 2p": 2, "the rest": 7}, "shares_of_the_highest_filled_state_percent": {"O 2p": 49, "Cu 3d": 19, "F 2p": 17, "Te 5p": 6, "Te 5s": 5, "the rest": 3}, "shares_of_the_lowest_empty_state_percent": {"Cu 3d": 51, "O 2p": 24, "Te 5p": 14, "F 2p": 2, "the rest": 9}}, "structure": {"cell": {"a": 9.214, "b": 6.243, "c": 6.698, "beta": 105.85}, "sites": [["Cu", "2a", 0, 0, 0], ["Cu", "4i", 0.4352, 0, 0.1973], ["Te", "4i", 0.1696, 0, 0.6792], ["O", "4i", 0.3604, 0, 0.8568], ["O", "8j", 0.0734, 0.1956, 0.823], ["F", "4i", 0.3089, 0, 0.3811]], "relaxed_in": "r²SCAN+U+rVV10 (U = 3 eV on Cu)", "starting_structure": "a calculated one from the Open Quantum Materials Database"}, "ground_state": {"method": "r²SCAN+U+rVV10", "program": "our DFT code", "energy_above_hull_meV_per_atom": 75, "magnetic_order": "antiferromagnetic"}, "notes_on_the_results": {"notes": ["The remaining notes are on the crystal's structure and ground state.", "The electrons with a U may settle in several states, and this is the lowest that a search found in this cell."]}, "run_times": {"this_property": ["Our DFT code, r²SCAN+U+rVV10 single point with density of states (26 atoms, 48 k-points, 567-point k-mesh for the density of states, spin-polarised): 86 s on 16 vCPUs (AMD EPYC)."]}}